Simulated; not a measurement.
{"material": "amorphous SiO₂/largely crystalline HfO₂ with an oxide layer of 75% Sn and 25% Li", "family": "dipole layers between amorphous silica and largely crystalline hafnia", "design": {"dopant": "Sn", "codopant": "Li", "share": 25}, "added_cations_1e14_per_cm2": {"Li": 1.81, "Sn": 5.44}, "method": "Learned potentials made this structure. NEP89 quenched the two films, and PET-MAD relaxed them, and then, with every mass set to 25 u, melted the middle of the stack at 5000 K, held it at 3200 K for 4.5 ps, cooled it to 1400 K in 9 ps and then to 100 K, and relaxed it. r²SCAN at 500 eV (PAW, Γ point, dipole correction) then relaxed it for up to 12 steps, towards 0.12 eV/Å. Atoms tagged 0 stayed where the potentials put them, and those tagged 2 moved as one body. The undoped stacks' and crystalline oxides' values were calculated beforehand in the DFT code, with the same PAW files. A threshold shift is the vacuum step of a blank, which is the same stack with a layer of HfO₂, less this stack's.", "check_against_measurements": "This method missed its check: for six elements, differences between mean shifts were 0.32 V off, where 0.25 was allowed and predicting no change gives 0.44. That supports a large change's direction, and not its size. The other quantities are unchecked. No measured shift was compared for Li. No measured shift was compared for Sn.", "limits": "There is no silicon channel, gate metal or fixed charge, and the layer was put at the interface by hand. The potentials have no explicit long-range electrostatics. PET-MAD's energies favour large dipoles more than r²SCAN's do, so it probably exaggerates differences between layers. The slab's free faces can set its gap. The melt's height is fixed by an assumed volume for each oxide, which the added thickness mostly repeats.", "note": "This is one small glass. Its step scatters from glass to glass by 0.6 to 1.2 V, depending on the layer, so only the mean of many is a prediction. A state's shares are as the DFT code divides it among the atoms, and another division would give other shares.", "zero_of_the_shifts": "The blank only adds HfO₂ to HfO₂, which should shift nothing, yet its vacuum step lies 0.26 ± 0.05 V from that of the stack with no layer, for an unknown cause. So the zero of these shifts is unsure by about that much, and those from the blank were mostly more negative than the measured ones.", "threshold_shift_of_all_cells_V": {"mean": -0.307, "standard_error": 0.076, "cells": 122, "mean_from_the_stack_with_no_layer": -0.059}, "r2SCAN": {"vacuum_step_hafnia_less_silica_eV": -0.504, "slab_gap_eV": 3.247, "highest_filled_state_shares": {"Si": 0.0, "O": 0.96, "Hf": 0.04, "Li": 0.0, "Sn": 0.0}, "lowest_empty_state_shares": {"Si": 0.05, "O": 0.57, "Hf": 0.03, "Li": 0.01, "Sn": 0.33}, "threshold_shift_V": 0.108, "largest_force_left_eV_per_angstrom": 0.071, "dopants": {"Li": {"effective_coordination_number": 3.58, "oxygen_bond_angstrom": 2.013, "share_of_its_oxygens_on_Si": 0.5, "share_of_its_oxygens_on_Hf": 0.5}, "Sn": {"effective_coordination_number": 5.01, "oxygen_bond_angstrom": 2.033, "share_of_its_oxygens_on_Si": 0.56, "share_of_its_oxygens_on_Hf": 0.44}}, "Si_O_Si_bridges": 37, "oxygens_on_one_Si": 22, "O_O_bonds": 0}, "structure_from_the_learned_potentials": {"cell_angstrom": [10.5, 10.5, 30.0], "elements": "Si O O Si Si Si Si O O Si Si O Si O O O O O O Si O O Si O O O O Si O Si O Si O O O O O O Si O O O Si O Si O Si Si O Si O Si Si O O Si O O O O O O O Si O Si O O O O O O O O O O Hf O O O O O O Hf Hf O Hf Hf Hf Hf O Hf O O Hf Hf Hf O O O O O O Hf Hf O O O O O O O Hf O O Hf O O O O O Hf O Hf O O O O O O O Hf O Hf O Hf Hf O O O Hf O Hf Hf Li O Sn O Sn O Sn O O Li O O O Sn O Sn O O O O Sn", "tags": "111001111100101010001101100110101000101010111000011100101001101101110101111211211211111112111211211121221121112122111221211122121221121121112211111111111111111111111", "positions_angstrom": [[8.982, 0.439, 14.386], [4.919, 5.509, 10.177], [3.549, 7.825, 11.686], [3.596, 3.694, 6.686], [5.059, 10.08, 8.506], [7.739, 4.622, 12.733], [4.264, 0.726, 14.088], [1.972, 2.3, 15.456], [1.238, 1.983, 12.406], [0.069, 9.234, 10.866], [6.963, 6.134, 8.273], [6.933, 4.547, 8.564], [1.732, 0.475, 12.554], [4.485, 0.013, 5.295], [4.438, 2.268, 13.507], [4.47, 0.942, 7.81], [2.625, 0.33, 13.967], [0.477, 1.61, 7.953], [4.698, 9.013, 7.358], [1.615, 8.083, 7.145], [3.74, 4.939, 12.985], [10.387, 5.923, 9.391], [4.222, 6.594, 6.639], [9.165, 3.808, 9.959], [8.51, 3.269, 12.358], [10.227, 4.294, 7.295], [6.672, 10.283, 8.672], [3.058, 9.074, 10.79], [1.729, 7.214, 17.472], [5.058, 1.201, 6.292], [6.096, 4.328, 12.683], [3.952, 9.093, 5.894], [10.076, 10.367, 9.801], [4.401, 7.62, 5.358], [2.312, 8.982, 5.936], [0.42, 6.954, 7.072], [0.464, 9.954, 12.295], [8.428, 6.353, 7.571], [4.812, 3.897, 9.753], [5.656, 6.439, 7.381], [2.856, 0.03, 11.487], [4.059, 3.789, 8.233], [1.748, 7.585, 15.906], [4.712, 0.663, 15.678], [7.665, 3.415, 9.464], [4.502, 2.638, 5.842], [7.608, 0.792, 7.773], [0.862, 3.185, 7.77], [8.03, 2.126, 8.645], [7.924, 7.321, 10.964], [8.676, 4.156, 16.83], [0.163, 4.487, 10.122], [9.959, 5.845, 7.811], [2.048, 3.235, 6.67], [7.889, 0.125, 15.651], [10.395, 0.1, 8.207], [7.186, 7.131, 9.537], [1.39, 3.783, 9.197], [3.802, 5.15, 6.037], [4.246, 9.474, 9.754], [5.185, 10.141, 13.338], [8.996, 0.065, 7.344], [0.557, 4.583, 11.682], [4.571, 3.57, 12.556], [0.916, 9.347, 7.946], [7.078, 4.07, 16.428], [6.23, 3.074, 10.191], [7.951, 8.062, 14.861], [6.688, 1.162, 6.457], [4.012, 3.25, 11.052], [2.917, 7.122, 7.554], [7.971, 5.831, 11.644], [6.504, 8.518, 20.482], [10.466, 9.899, 17.419], [8.622, 5.079, 19.451], [6.612, 0.31, 24.705], [10.275, 4.236, 18.722], [1.412, 3.44, 20.022], [8.542, 6.086, 23.064], [3.509, 5.628, 19.772], [4.024, 5.118, 16.644], [9.806, 4.046, 22.323], [6.546, 5.512, 15.992], [9.042, 8.705, 16.386], [2.245, 4.112, 16.013], [5.505, 7.092, 13.713], [9.872, 0.721, 18.774], [2.518, 1.781, 19.118], [0.046, 2.403, 21.446], [5.14, 5.886, 23.574], [0.538, 5.844, 19.718], [5.435, 2.282, 21.664], [3.861, 8.244, 18.716], [3.452, 9.478, 23.532], [6.905, 10.492, 19.689], [10.183, 6.014, 21.681], [7.478, 7.664, 22.358], [3.592, 0.768, 20.58], [2.707, 0.36, 17.684], [7.872, 8.818, 18.085], [6.524, 4.888, 24.548], [9.614, 1.922, 14.446], [0.244, 7.587, 22.828], [5.372, 9.929, 23.514], [4.969, 7.263, 20.134], [8.879, 7.443, 20.794], [7.286, 2.753, 22.615], [9.462, 2.62, 19.731], [0.945, 0.844, 20.293], [4.177, 3.169, 20.122], [1.864, 2.549, 22.449], [5.924, 6.306, 21.742], [2.616, 0.621, 22.277], [5.938, 7.957, 23.684], [6.266, 3.437, 17.776], [1.979, 7.296, 19.383], [6.519, 1.912, 20.058], [6.257, 0.342, 21.897], [4.498, 4.173, 22.551], [0.665, 4.782, 16.972], [3.386, 6.618, 24.076], [2.818, 4.217, 21.416], [6.042, 6.125, 18.825], [7.962, 6.944, 18.924], [8.421, 9.344, 22.976], [9.765, 0.878, 22.42], [9.058, 6.774, 17.218], [8.777, 2.473, 24.654], [7.987, 1.113, 18.112], [1.713, 5.712, 22.042], [4.332, 1.364, 23.101], [1.278, 0.536, 16.127], [5.561, 0.076, 18.093], [8.054, 1.002, 23.535], [3.304, 7.792, 21.156], [10.111, 9.352, 21.649], [8.178, 4.129, 23.749], [8.146, 10.369, 13.133], [0.752, 8.546, 20.161], [8.839, 10.255, 20.247], [2.336, 7.745, 22.832], [1.331, 9.676, 22.58], [6.57, 1.228, 16.656], [9.68, 5.541, 15.608], [7.639, 3.132, 19.258], [0.693, 4.547, 14.424], [6.746, 8.95, 13.596], [10.242, 10.063, 14.98], [4.86, 6.513, 15.501], [0.211, 7.384, 15.376], [10.368, 3.206, 13.097], [8.457, 5.126, 14.102], [2.723, 6.553, 15.073], [1.833, 5.474, 12.975], [0.691, 1.917, 17.765], [9.342, 8.136, 11.033], [1.521, 8.608, 10.38], [4.091, 9.519, 17.155], [5.244, 8.329, 16.1], [4.612, 4.418, 18.479], [3.084, 3.235, 17.769], [2.348, 9.116, 15.89], [6.819, 2.807, 15.455], [6.7, 8.067, 11.765], [4.893, 6.441, 11.938]]}, "structure_after_r2SCAN": {"cell_angstrom": [10.5, 10.5, 30.0], "elements": "Si O O Si Si Si Si O O Si Si O Si O O O O O O Si O O Si O O O O Si O Si O Si O O O O O O Si O O O Si O Si O Si Si O Si O Si Si O O Si O O O O O O O Si O Si O O O O O O O O O O Hf O O O O O O Hf Hf O Hf Hf Hf Hf O Hf O O Hf Hf Hf O O O O O O Hf Hf O O O O O O O Hf O O Hf O O O O O Hf O Hf O O O O O O O Hf O Hf O Hf Hf O O O Hf O Hf Hf Li O Sn O Sn O Sn O O Li O O O Sn O Sn O O O O Sn", "tags": "111001111100101010001101100110101000101010111000011100101001101101110101111211211211111112111211211121221121112122111221211122121221121121112211111111111111111111111", "positions_angstrom": [[8.502, 0.562, 14.38], [4.837, 5.544, 10.171], [3.404, 7.946, 11.637], [3.596, 3.694, 6.686], [5.059, 10.08, 8.506], [7.432, 4.713, 12.782], [3.854, 0.86, 14.023], [1.415, 2.491, 15.39], [0.766, 1.952, 12.254], [-0.081, 9.184, 10.832], [6.963, 6.134, 8.273], [6.933, 4.547, 8.564], [1.417, 0.505, 12.43], [4.485, 0.013, 5.295], [4.082, 2.407, 13.492], [4.47, 0.942, 7.81], [2.271, 0.456, 13.828], [0.477, 1.61, 7.953], [4.698, 9.013, 7.358], [1.615, 8.083, 7.145], [3.424, 5.056, 12.908], [10.36, 5.891, 9.395], [4.222, 6.594, 6.639], [9.114, 3.779, 10.032], [8.256, 3.376, 12.481], [10.227, 4.294, 7.295], [6.672, 10.283, 8.672], [2.89, 9.155, 10.709], [1.164, 7.388, 17.419], [5.058, 1.201, 6.292], [5.792, 4.446, 12.665], [3.952, 9.093, 5.894], [10.002, 10.355, 9.778], [4.401, 7.62, 5.358], [2.312, 8.982, 5.936], [0.42, 6.954, 7.072], [0.252, 9.861, 12.286], [8.428, 6.353, 7.571], [4.755, 3.93, 9.759], [5.656, 6.439, 7.381], [2.546, 0.126, 11.327], [4.059, 3.789, 8.233], [1.161, 7.826, 15.865], [4.176, 0.804, 15.63], [7.623, 3.403, 9.48], [4.502, 2.638, 5.842], [7.608, 0.792, 7.773], [0.862, 3.185, 7.77], [8.03, 2.126, 8.645], [7.747, 7.335, 10.981], [8.011, 4.404, 16.961], [0.125, 4.456, 10.138], [9.959, 5.845, 7.811], [2.048, 3.235, 6.67], [7.349, 0.385, 15.598], [10.395, 0.1, 8.207], [7.1, 7.149, 9.521], [1.39, 3.783, 9.197], [3.802, 5.15, 6.037], [4.148, 9.555, 9.735], [4.824, 10.308, 13.286], [8.996, 0.065, 7.344], [0.455, 4.594, 11.712], [4.273, 3.685, 12.536], [0.916, 9.347, 7.946], [6.404, 4.351, 16.56], [6.171, 3.104, 10.2], [7.377, 8.253, 14.916], [6.688, 1.162, 6.457], [3.88, 3.298, 11.007], [2.917, 7.122, 7.554], [7.799, 5.858, 11.665], [5.661, 8.848, 20.484], [9.753, 10.167, 17.458], [7.817, 5.381, 19.568], [5.737, 0.623, 24.697], [9.457, 4.557, 18.724], [0.59, 3.747, 20.0], [7.667, 6.399, 23.057], [2.689, 5.95, 19.738], [3.4, 5.303, 16.546], [8.931, 4.359, 22.316], [5.949, 5.808, 16.081], [8.456, 8.872, 16.438], [1.613, 4.297, 16.029], [5.071, 7.264, 13.714], [9.111, 0.978, 18.8], [1.729, 2.08, 19.114], [-0.815, 2.717, 21.456], [4.265, 6.199, 23.567], [-0.284, 6.185, 19.705], [4.555, 2.61, 21.668], [3.043, 8.649, 18.773], [2.578, 9.791, 23.525], [6.08, 10.843, 19.738], [9.304, 6.311, 21.668], [6.604, 7.977, 22.351], [2.771, 1.095, 20.595], [2.02, 0.7, 17.645], [7.187, 9.028, 18.029], [5.649, 5.201, 24.541], [9.335, 1.965, 14.519], [-0.631, 7.9, 22.821], [4.497, 10.242, 23.507], [4.127, 7.602, 20.136], [8.028, 7.77, 20.793], [6.411, 3.066, 22.607], [8.672, 2.914, 19.698], [0.136, 1.162, 20.317], [3.342, 3.5, 20.125], [0.989, 2.862, 22.442], [5.048, 6.629, 21.741], [1.741, 0.934, 22.269], [5.063, 8.27, 23.677], [5.547, 3.811, 17.886], [1.145, 7.63, 19.358], [5.695, 2.247, 20.086], [5.383, 0.655, 21.89], [3.623, 4.486, 22.544], [0.014, 4.95, 16.998], [2.511, 6.931, 24.069], [1.949, 4.545, 21.397], [5.215, 6.458, 18.84], [7.173, 7.214, 18.914], [7.546, 9.657, 22.968], [8.89, 1.191, 22.412], [8.462, 6.962, 17.305], [7.902, 2.786, 24.646], [7.232, 1.371, 18.142], [0.838, 6.025, 22.034], [3.458, 1.677, 23.093], [0.532, 0.82, 16.143], [4.858, 0.345, 18.076], [7.179, 1.315, 23.528], [2.417, 8.068, 21.141], [9.245, 9.642, 21.657], [7.304, 4.442, 23.742], [7.737, 10.51, 13.082], [-0.109, 8.89, 20.102], [8.009, 10.556, 20.249], [1.461, 8.058, 22.825], [0.456, 9.989, 22.573], [5.97, 1.394, 16.598], [9.104, 5.746, 15.678], [6.844, 3.47, 19.35], [0.172, 4.748, 14.434], [6.337, 9.076, 13.498], [9.669, 10.104, 15.001], [4.267, 6.759, 15.471], [-0.387, 7.544, 15.396], [10.127, 3.277, 13.139], [7.89, 5.296, 14.203], [2.159, 6.873, 14.964], [1.504, 5.703, 13.015], [-0.056, 2.157, 17.739], [9.168, 8.13, 11.019], [1.37, 8.57, 10.341], [3.379, 9.803, 17.152], [4.528, 8.523, 16.21], [3.86, 4.748, 18.49], [2.367, 3.516, 17.79], [1.654, 9.399, 15.908], [6.191, 3.079, 15.581], [6.482, 8.056, 11.754], [4.656, 6.496, 11.915]]}, "run_times": ["melt and quench of 2 cells with the learned potential PET-MAD, 64 runs (165 atoms): 2,043 to 7,352 s each on 4 vCPUs (AMD EPYC, Intel Xeon).", "r²SCAN relaxation, 126 runs (165 atoms): 115 to 735 s each on 16 vCPUs (AMD EPYC, Intel Xeon).", "HSE06 single point, 3 runs (165 atoms): 440 to 572 s each on 16 vCPUs (AMD EPYC)."]}